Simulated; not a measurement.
{"formula": "GeSeS", "space_group": "P2_1/c", "property": "point defect", "of": {"defect": "interstitial Se"}, "method": {"name": "r²SCAN+rVV10 supercell at one k-point, searched from several starting structures in PBEsol, corrected for its size, and set against HSE06's band edges", "program": "VASP 6.6.1, with our DFT code for the band edges and the permittivity, and pydefect 0.10.1 for the correction", "known_error": "This sort of defect wasn't checked systematically, but donors' levels deeper than 0.1 eV were 0.4 eV from measured ones on average, and anion vacancies' 0.6 eV; formation energies were 0.5 eV off for Schottky and Frenkel pairs, nearly all in halides, and a like calculation of neutral oxygen vacancies was 0.8 eV off."}, "notes": ["Charges from +4 to −2 were calculated, in a supercell of 48 atoms whose images lie 11.5 Å apart. There, at one mean-value k-point, away from Γ, VASP relaxed 32 defect structures with PBEsol, and then, with r²SCAN+rVV10, the best at each charge that the defect held. A relaxation stops, often at its first step in the second functional, once it is predicted to gain under 4 meV more in the first or 8 meV in the second, and that gain is counted. One that runs out of steps may have up to 50 meV left. The size correction (after Kumagai and Oba) uses a static permittivity of 5.7 to 8.2 by axis.", "The remaining notes are on the crystal's structure and ground state.", "The gap in r²SCAN+rVV10 is typically 20 to 30% too narrow, by our tests."], "caution": "Some of these results are doubtful; see the notes after them.", "structure": {"cell": {"a": 6.207, "b": 8.434, "c": 5.989, "beta": 99.86}, "sites": [["Ge", "4e", 0.1269, 0.1388, 0.1275], ["Se", "4e", 0.2529, 0.6076, 0.5073], ["S", "4e", 0.2533, 0.1385, 0.4985]], "relaxed_in": "r²SCAN+rVV10", "starting_structure": "a calculated one, made by putting other elements into a structure from the Materials Project or the Crystallography Open Database and relaxing it with the learned potential PET-OMat"}, "values": {"host_band_gap_eV": 2.61, "stable_charges": [1, 0], "transition_levels": [{"charges": "+1/0", "above_valence_band_eV": 0.49, "below_conduction_band_eV": 2.12}], "formation_energy_with_fermi_level_at_valence_band_top_eV": {"+3": 1.01, "+2": 0.39, "+1": 0.36, "0": 0.85, "-1": 4.05, "-2": 6.29}, "formation_energy_with_fermi_level_in_mid_gap_eV": 0.85, "growth_for_these_energies": {"favours_the_defect": "most", "chemical_potentials_from_elements_at_0_K_eV": {"Se": 0.0}, "in_equilibrium_with": ["the phases into which the crystal would decompose, in its place", "elemental Se"]}, "opposite_growth": {"chemical_potentials_from_elements_at_0_K_eV": {"Se": -0.42}, "in_equilibrium_with": ["the phases into which the crystal would decompose, in its place", "solid GeSe₂ from the Materials Project", "solid GeSe from Alexandria"], "adds_to_formation_energy_eV": 0.42}, "unpaired_electrons": {"+1": 1, "0": 0}, "capture_of_a_carrier": {"charge_before": 1, "captures": "electron", "zero_phonon_line_eV": 2.12, "relaxation_energy_eV": 0.26, "mean_phonon_energy_meV": 25, "huang_rhys_factor": 10.3, "classical_barrier_to_nonradiative_capture_eV": 3.3, "emission_peak_if_radiative_eV": 1.86, "emission_width_at_300_K_eV": 0.28}}, "ground_state": {"method": "r²SCAN+rVV10", "program": "our DFT code", "energy_above_hull_meV_per_atom": 7, "magnetic_order": "none"}, "notes_on_the_results": {"notes": ["Aligned by the mean electrostatic potential, HSE06's valence-band top lies 0.32 eV below r²SCAN+rVV10's, and its conduction-band bottom 0.32 eV above r²SCAN+rVV10's, whose gap is 1.97 eV with the supercell's settings. Unless it is said below, a deep level stays put while those edges move, so its depth changes by that edge's shift.", "No negative state was found to be stable in the gap (though the crossing (0/−2) lies only 0.11 eV inside the conduction band).", "At a charge of 0, it has 1 Ge at 2.36 Å and 2 Se at 2.37 to 2.87 Å, and one Se atom has moved 1.2 Å away from it. At a charge of +1, with one unpaired electron and 63% of the atoms' spin on two Se, it has 1 Se at 2.32 Å and 1 Ge at 2.40 Å, and one Se atom has moved 1.1 Å away from it.", "At a charge of +2 it or the atoms near it can rearrange, but the best such structure that was found misses being stable by 0.03 eV where it comes nearest: it has 1 S at 2.41 Å and 2 Se at 2.42 to 2.69 Å.", "These energies put the crystal 7 meV per atom above its competing phases of other formulas, which is within the functional's error, so it is taken as level with them, which narrows the chemical potentials' range or fixes them.", "At a charge of +1 the defect can capture an electron from the conduction-band bottom, which frees 2.12 eV. The atoms then move, by 3.8 amu^½ Å in mass-weighted distance, and give 0.26 eV to phonons, so the emission peaks at 1.86 eV. Of that relaxation, 0.06 eV is the correction for the cell's size, mostly for the ions' polarisation beyond it. The motion and its forces are only those within the cell. By the forces that set off that motion, the phonons' mean energy is 25 meV, and so the Huang–Rhys factor is 10. That makes the band 0.19 eV wide at half its height in the cold, and 0.28 eV at 300 K. The two states' parabolas cross 3.3 eV up, which is the classical barrier to capture without light. Any error in HSE06's gap passes into these energies. Stiff modes rule the phonons' mean energy, so the Huang–Rhys factor is a lower bound. In our tests in GaN, this method's emission peaks were 0.15 to 0.9 eV too low.", "At a charge of +4, +2 and −2 at least one starting structure didn't settle, or rearranged the whole cell, and is left out.", "These further numbers aren't settled. At a charge of −1 the search for a trapped hole found one that is bound by 2.11 eV, but only 24% of it lies on its leading atom. The distortion that traps the hole costs 0.49 eV, so that its light would peak at 0.01 eV.", "With the Fermi level at the valence-band top, the formation energy is 2.11 eV at a charge of +4. By these runs that charge is never stable, and in a larger cell the defect may not keep it.", "The size correction reaches 2.5 eV, so the energy at a charge of +3 is less sure. Each charge's spin was chosen at a k-point that splits degenerate levels, and in PBEsol unless another came close there, so a higher one may be the true one. Only its likeliest places were calculated, so a lower one may have been missed. Only the nearest neighbours are listed, so longer bonds may be left out. HSE06 often makes so wide a gap too narrow, by a few tenths of an eV or, in the widest, by over 2 eV, so levels may lie further from one edge or both than is given, and one just inside the true gap may be missed. The edges' error also passes into the formation energies of charged states, and of those with a shallow or localised carrier."]}, "run_times": {"this_property": ["Our DFT code, r²SCAN single point, 2 runs (12 atoms): 9 s (36 k-points) and 17 s (126 k-points) on 4 vCPUs (AMD EPYC).", "Our DFT code, r²SCAN single point with band energies, 2 runs (12 atoms, 36 k-points): 8 s (bands at 56 k-points) and 12 s (bands at 95 k-points) on 16 vCPUs (AMD EPYC).", "Our DFT code, r²SCAN single point with band energies, 3 runs (12 atoms): from 13 s (36 k-points, bands at 30 k-points) to 17 s (60 k-points, bands at 4 k-points) on 4 vCPUs (AMD EPYC), summing to 46 s.", "Our DFT code, HSE06 single point with band energies (12 atoms, 45 k-points, bands at 6 k-points): 2.6 min on 16 vCPUs (AMD EPYC).", "Our DFT code, r²SCAN DFPT Γ-point phonons, permittivity and Born charges with their ground state (12 atoms, 60 k-points, further k-points of its own for the field's response): 53 s on 16 vCPUs (AMD EPYC).", "pydefect, finite-size charge corrections, 39 runs: 2 to 3 s each on 4 vCPUs (AMD EPYC), summing to 83 s.", "Its runs, timed or not, include those on the perfect crystal, and any on an element, but not those behind its hull of competing phases."]}}